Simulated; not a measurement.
{"formula": "Li3N", "space_group": "P6_3/mmc", "property": "band gap under pressure", "method": {"name": "r²SCAN, from cells of slightly less and more volume with the shape and atoms relaxed, at 0 K", "program": "dft", "known_error": "In our tests of r²SCAN on nine mostly stiff crystals without moments, the gap's dE/d ln V was on average 1.0 eV from the measured one and its dE/dP 7 meV per GPa, though a soft crystal's error per GPa can be many times that."}, "notes": ["The remaining notes are on the crystal's structure and ground state.", "A real form can lie above another if it is made at high pressure or temperature. DFT can also misrank two forms, as r²SCAN puts rutile above anatase, and hcp Co above bcc.", "The gap in r²SCAN is typically 20 to 30% too narrow, by our tests."], "caution": "Some of these results are doubtful; see the notes after them.", "structure": {"cell": {"a": 3.523, "c": 6.267}, "sites": [["Li", "2b", 0, 0, 0.25], ["Li", "4f", "1/3", "2/3", 0.5773], ["N", "2c", "1/3", "2/3", 0.25]], "relaxed_in": "r²SCAN", "starting_structure": "a calculated one from the Materials Project"}, "values": {"gap_slope_with_pressure_meV_per_GPa": 0.9, "gap_slope_with_log_volume_eV": -0.07, "least_direct_gap_slope_with_log_volume_eV": -0.42, "hydrostatic_bulk_modulus_GPa": 71.4}, "ground_state": {"method": "r²SCAN", "program": "dft", "energy_above_hull_meV_per_atom": 8, "band_gap_eV": 1.8, "magnetic_order": "none"}, "notes_on_the_results": {"notes": ["With 2% less and more volume (steps of 0.02 in ln V), and the shape and atoms relaxed, the pressure changes by +1.48 and −1.37 GPa, which is a bulk modulus of 71.4 GPa. Each 1% of volume changes a by 0.34% and c by 0.32%.", "The r²SCAN gap changes by +1 meV when squeezed and by −2 meV when stretched, so dE/d ln V is −0.07 eV and dE/dP is 0.9 meV per GPa.", "The least direct gap changes by +8 meV when squeezed and by −9 meV when stretched, so its dE/d ln V is −0.42 eV and its dE/dP is 5.9 meV per GPa.", "A slope of under 1 eV in the volume is within the method's error, so even its sign is unsure.", "The remaining notes are on the crystal's structure and ground state.", "The crystal lies 8 meV per atom above another structure of this formula, a measured one (COD 4311893) in space group P6/mmm."]}, "run_times": {"this_property": ["r²SCAN relaxation in a fixed cell, 5 runs (8 atoms, 726 k-points): from 6 s (1 step) to 9 s (3 steps) on 4 vCPUs (AMD EPYC), summing to 36 s.", "r²SCAN single point with band energies, 3 runs (8 atoms, 196 k-points): from 5 s (bands at 58 k-points) to 6 s (bands at 50 k-points) on 4 vCPUs (AMD EPYC), summing to 16 s.", "Together these used 3.5 vCPU-minutes."]}}